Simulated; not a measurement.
{"series": "on Si(100)-(2×1), with one OH and one H on each dimer, and every OH on the same side of the row: AlMe₂(OiPr) monomer loses one Me after another, the first as it arrives from the gas", "what_changes": "the number of ligands already lost", "about": "These values are gathered from the members' own records, and the series may have further members that aren't given here. A pair of members is compared in the methods that have both. The methods disagree on it if two put it in opposite orders, each by more than any stated margin, and it's otherwise too close to tell if one is within that margin. Signs are counted likewise. A percentage is null where the mean size is within the margin. Agreement between methods doesn't show that they're right.", "quantities": [{"quantity": "the barrier from the lowest earlier minimum on the surface to the saddle, in eV", "methods_and_checks": ["Plane-wave PAW DFT on slabs in VASP 6.6.1, with no zero-point terms. A learned potential proposed the structures, r²SCAN+rVV10 converged them, and any other method is a single point on those. This sort of step missed our check against measurements. Against 4 measured apparent activation energies, of silanes with silica's OH and of water with Al–CH₃, with zero-point terms added, r²SCAN+rVV10 was off by 0.27 eV on average (31% of their mean size), and too low in 2. On the same structures the error was 0.26 eV (30%) in HSE06-D3(BJ), 0.28 eV (33%) in rev-vdW-DF2, 0.48 eV (56%) in RPBE. Of 5 differences over 0.3 eV between those cases, r²SCAN+rVV10 had the right sign in 3, and was off by 0.45 eV (55%) on average. One reference was measured in supercritical CO₂, and one is our slope through two measured rates. No barrier of a metal precursor, or on a nitride, was checked. As a rough test of energies, one molecule's ligand exchanges in r²SCAN+rVV10 released this share of a whole cycle's measured heat, which includes the film's condensation: 72% for Al₂O₃. These checks, and any counts of repeated searches, are from calculations in our DFT code, another code. On our DFT code's structures for 81 cases, VASP's barriers and energies differed from that code's by a mean 0.016 eV in r²SCAN+rVV10 (1.4% of their mean size), by 0.009 eV or less in HSE06-D3(BJ) and RPBE (under 1%), and by 0.031 eV in rev-vdW-DF2 (3%). In the 38 quickest of 64 cases that were repeated whole, r²SCAN+rVV10's values differed by a median 0.013 eV (1%). But three of those searches ended with another path or site, and had values up to fourfold, or 1.5 eV, apart. RPBE has no dispersion term, so can put a state that dispersion binds, as it does a large adsorbed molecule, far too high. The methods' agreement is therefore also counted without it. A value “on a cluster” is a hybrid's on the slab, corrected to the named method on a cluster that is cut from it, and so isn't independent of that hybrid's."], "members": [{"member": "0", "r²SCAN+rVV10": 0.74, "HSE06-D3(BJ)": 0.78, "rev-vdW-DF2": 0.74, "RPBE": 0.57, "ωB97M-V on a cluster": 0.91}, {"member": "1", "r²SCAN+rVV10": 0.79, "CCSD(T) on a cluster": 1.0, "HSE06-D3(BJ)": 0.86, "rev-vdW-DF2": 0.79, "RPBE": 0.74, "ωB97M-V on a cluster": 0.98}], "agreement": {"margin": 0.03, "all methods but RPBE and ωB97M-V on a cluster and CCSD(T) on a cluster": {"on_each_member's_sign": {"agree": 2, "disagree": 0}, "on_each_pair's_order": {"agree": 1, "disagree": 0}}, "all methods": {"on_each_member's_sign": {"agree": 2, "disagree": 0}, "on_each_pair's_order": {"agree": 1, "disagree": 0}}, "HSE06-D3(BJ) against r²SCAN+rVV10": {"on_each_member's_sign": {"agree": 2, "disagree": 0}, "on_each_pair's_order": {"agree": 1, "disagree": 0}, "mean_difference": 0.055, "mean_absolute_difference_as_percent_of_the_mean_size": 7.2, "mean_absolute_difference_in_changes_between_members_as_percent_of_their_mean_size": 60.0}, "rev-vdW-DF2 against r²SCAN+rVV10": {"on_each_member's_sign": {"agree": 2, "disagree": 0}, "on_each_pair's_order": {"agree": 1, "disagree": 0}, "mean_difference": 0.0, "mean_absolute_difference_as_percent_of_the_mean_size": 0.0, "mean_absolute_difference_in_changes_between_members_as_percent_of_their_mean_size": 0.0}, "RPBE against r²SCAN+rVV10": {"on_each_member's_sign": {"agree": 2, "disagree": 0}, "on_each_pair's_order": {"agree": 1, "disagree": 0}, "mean_difference": -0.11, "mean_absolute_difference_as_percent_of_the_mean_size": 14.4, "mean_absolute_difference_in_changes_between_members_as_percent_of_their_mean_size": 240.0}, "ωB97M-V on a cluster against r²SCAN+rVV10": {"on_each_member's_sign": {"agree": 2, "disagree": 0}, "on_each_pair's_order": {"agree": 1, "disagree": 0}, "mean_difference": 0.18, "mean_absolute_difference_as_percent_of_the_mean_size": 23.5, "mean_absolute_difference_in_changes_between_members_as_percent_of_their_mean_size": 40.0}}}, {"quantity": "the largest rise on the whole way from the reactants to the products, any desorption included, in eV", "methods_and_checks": ["Plane-wave PAW DFT on slabs in VASP 6.6.1, with no zero-point terms. A learned potential proposed the structures, r²SCAN+rVV10 converged them, and any other method is a single point on those. This sort of step missed our check against measurements. Against 4 measured apparent activation energies, of silanes with silica's OH and of water with Al–CH₃, with zero-point terms added, r²SCAN+rVV10 was off by 0.27 eV on average (31% of their mean size), and too low in 2. On the same structures the error was 0.26 eV (30%) in HSE06-D3(BJ), 0.28 eV (33%) in rev-vdW-DF2, 0.48 eV (56%) in RPBE. Of 5 differences over 0.3 eV between those cases, r²SCAN+rVV10 had the right sign in 3, and was off by 0.45 eV (55%) on average. One reference was measured in supercritical CO₂, and one is our slope through two measured rates. No barrier of a metal precursor, or on a nitride, was checked. As a rough test of energies, one molecule's ligand exchanges in r²SCAN+rVV10 released this share of a whole cycle's measured heat, which includes the film's condensation: 72% for Al₂O₃. These checks, and any counts of repeated searches, are from calculations in our DFT code, another code. On our DFT code's structures for 81 cases, VASP's barriers and energies differed from that code's by a mean 0.016 eV in r²SCAN+rVV10 (1.4% of their mean size), by 0.009 eV or less in HSE06-D3(BJ) and RPBE (under 1%), and by 0.031 eV in rev-vdW-DF2 (3%). In the 38 quickest of 64 cases that were repeated whole, r²SCAN+rVV10's values differed by a median 0.013 eV (1%). But three of those searches ended with another path or site, and had values up to fourfold, or 1.5 eV, apart. RPBE has no dispersion term, so can put a state that dispersion binds, as it does a large adsorbed molecule, far too high. The methods' agreement is therefore also counted without it. A value “on a cluster” is a hybrid's on the slab, corrected to the named method on a cluster that is cut from it, and so isn't independent of that hybrid's."], "members": [{"member": "0", "r²SCAN+rVV10": 0.74, "HSE06-D3(BJ)": 0.78, "rev-vdW-DF2": 0.74, "RPBE": 0.57, "ωB97M-V on a cluster": 0.91}, {"member": "1", "r²SCAN+rVV10": 0.79, "CCSD(T) on a cluster": 1.0, "HSE06-D3(BJ)": 0.86, "rev-vdW-DF2": 0.79, "RPBE": 0.74, "ωB97M-V on a cluster": 0.98}], "agreement": {"margin": 0.03, "all methods but RPBE and ωB97M-V on a cluster and CCSD(T) on a cluster": {"on_each_member's_sign": {"agree": 2, "disagree": 0}, "on_each_pair's_order": {"agree": 1, "disagree": 0}}, "all methods": {"on_each_member's_sign": {"agree": 2, "disagree": 0}, "on_each_pair's_order": {"agree": 1, "disagree": 0}}, "HSE06-D3(BJ) against r²SCAN+rVV10": {"on_each_member's_sign": {"agree": 2, "disagree": 0}, "on_each_pair's_order": {"agree": 1, "disagree": 0}, "mean_difference": 0.055, "mean_absolute_difference_as_percent_of_the_mean_size": 7.2, "mean_absolute_difference_in_changes_between_members_as_percent_of_their_mean_size": 60.0}, "rev-vdW-DF2 against r²SCAN+rVV10": {"on_each_member's_sign": {"agree": 2, "disagree": 0}, "on_each_pair's_order": {"agree": 1, "disagree": 0}, "mean_difference": 0.0, "mean_absolute_difference_as_percent_of_the_mean_size": 0.0, "mean_absolute_difference_in_changes_between_members_as_percent_of_their_mean_size": 0.0}, "RPBE against r²SCAN+rVV10": {"on_each_member's_sign": {"agree": 2, "disagree": 0}, "on_each_pair's_order": {"agree": 1, "disagree": 0}, "mean_difference": -0.11, "mean_absolute_difference_as_percent_of_the_mean_size": 14.4, "mean_absolute_difference_in_changes_between_members_as_percent_of_their_mean_size": 240.0}, "ωB97M-V on a cluster against r²SCAN+rVV10": {"on_each_member's_sign": {"agree": 2, "disagree": 0}, "on_each_pair's_order": {"agree": 1, "disagree": 0}, "mean_difference": 0.18, "mean_absolute_difference_as_percent_of_the_mean_size": 23.5, "mean_absolute_difference_in_changes_between_members_as_percent_of_their_mean_size": 40.0}}}, {"quantity": "the reaction energy, in eV", "methods_and_checks": ["Plane-wave PAW DFT on slabs in VASP 6.6.1, with no zero-point terms. A learned potential proposed the structures, r²SCAN+rVV10 converged them, and any other method is a single point on those. This sort of step missed our check against measurements. Against 4 measured apparent activation energies, of silanes with silica's OH and of water with Al–CH₃, with zero-point terms added, r²SCAN+rVV10 was off by 0.27 eV on average (31% of their mean size), and too low in 2. On the same structures the error was 0.26 eV (30%) in HSE06-D3(BJ), 0.28 eV (33%) in rev-vdW-DF2, 0.48 eV (56%) in RPBE. Of 5 differences over 0.3 eV between those cases, r²SCAN+rVV10 had the right sign in 3, and was off by 0.45 eV (55%) on average. One reference was measured in supercritical CO₂, and one is our slope through two measured rates. No barrier of a metal precursor, or on a nitride, was checked. As a rough test of energies, one molecule's ligand exchanges in r²SCAN+rVV10 released this share of a whole cycle's measured heat, which includes the film's condensation: 72% for Al₂O₃. These checks, and any counts of repeated searches, are from calculations in our DFT code, another code. On our DFT code's structures for 81 cases, VASP's barriers and energies differed from that code's by a mean 0.016 eV in r²SCAN+rVV10 (1.4% of their mean size), by 0.009 eV or less in HSE06-D3(BJ) and RPBE (under 1%), and by 0.031 eV in rev-vdW-DF2 (3%). In the 38 quickest of 64 cases that were repeated whole, r²SCAN+rVV10's values differed by a median 0.013 eV (1%). But three of those searches ended with another path or site, and had values up to fourfold, or 1.5 eV, apart. RPBE has no dispersion term, so can put a state that dispersion binds, as it does a large adsorbed molecule, far too high. The methods' agreement is therefore also counted without it. A value “on a cluster” is a hybrid's on the slab, corrected to the named method on a cluster that is cut from it, and so isn't independent of that hybrid's."], "members": [{"member": "0", "r²SCAN+rVV10": -2.65, "HSE06-D3(BJ)": -2.59, "rev-vdW-DF2": -2.49, "RPBE": -1.7}, {"member": "1", "r²SCAN+rVV10": -0.33, "CCSD(T) on a cluster": -0.37, "HSE06-D3(BJ)": -0.26, "rev-vdW-DF2": -0.35, "RPBE": -0.86, "ωB97M-V on a cluster": -0.3}], "agreement": {"margin": 0.03, "all methods but RPBE and CCSD(T) on a cluster and ωB97M-V on a cluster": {"on_each_member's_sign": {"agree": 2, "disagree": 0}, "on_each_pair's_order": {"agree": 1, "disagree": 0}}, "all methods": {"on_each_member's_sign": {"agree": 2, "disagree": 0}, "on_each_pair's_order": {"agree": 1, "disagree": 0}}, "HSE06-D3(BJ) against r²SCAN+rVV10": {"on_each_member's_sign": {"agree": 2, "disagree": 0}, "on_each_pair's_order": {"agree": 1, "disagree": 0}, "mean_difference": 0.065, "mean_absolute_difference_as_percent_of_the_mean_size": 4.4, "mean_absolute_difference_in_changes_between_members_as_percent_of_their_mean_size": 0.4}, "rev-vdW-DF2 against r²SCAN+rVV10": {"on_each_member's_sign": {"agree": 2, "disagree": 0}, "on_each_pair's_order": {"agree": 1, "disagree": 0}, "mean_difference": 0.07, "mean_absolute_difference_as_percent_of_the_mean_size": 6.0, "mean_absolute_difference_in_changes_between_members_as_percent_of_their_mean_size": 7.8}, "RPBE against r²SCAN+rVV10": {"on_each_member's_sign": {"agree": 2, "disagree": 0}, "on_each_pair's_order": {"agree": 1, "disagree": 0}, "mean_difference": 0.21, "mean_absolute_difference_as_percent_of_the_mean_size": 49.7, "mean_absolute_difference_in_changes_between_members_as_percent_of_their_mean_size": 63.8}}}]}